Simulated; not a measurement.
{"fragment": "Al(CH3CH(CH2)CH3)F", "formula": "AlC4H9F", "abbreviations": {"CH3CH(CH2)CH3": "isobutyl, C4H9"}, "face": "RhAl(110)", "about": "Part of a network of reactions for the thermal atomic layer deposition of RhAl on itself. The slab was cut from the crystal at rev-vdW-DF2's lattice (a = 2.990 Å), and is 6.4 Å thick, with its lowest 50% of atoms held and Al and Rh outermost. In rev-vdW-DF2 it had the lowest surface energy of 8 endings of 5 low-index faces that aren't polar, each in its smallest cell, at chemical potentials midway between those of the film's equilibria with its two neighbouring solids. In rev-vdW-DF2's tests of this slab with Cl, CO and an adatom, a finer k-mesh than the energies' moved an energy of adsorption by up to 0.04 eV (2.3%), a wider cell (where the site was the same) by 0.009 eV (0.5%), and more held layers by 0.06 eV (3.7%), where the percentages are of those energies' mean size.", "method": "Plane-wave PAW DFT. rev-vdW-DF2 made the structures and vibrations, from starts that learned potentials proposed, and r²SCAN+rVV10, optB88-vdW and RPBE are single points on those structures. optB88-vdW is close kin to rev-vdW-DF2, so their agreement shows little, and RPBE has no dispersion, so it binds large fragments too weakly. A star marks what is adsorbed. Each fragment is alone in its cell on a clean face, where a film that grows is crowded and rough. Energies are electronic, with no zero-point energy unless they say so. The slab is Al32Rh32, with its lowest 32 atoms held, in a cell of 1.01 nm² by 25 Å, with a dipole correction. Its k-mesh is 2×2 shifted for structures and 3×3 for energies, which are extrapolated from a Gaussian smearing of 0.2 eV. Each energy had a search for lower electronic states. rev-vdW-DF2's also tested for a magnet, and the other methods have spin only where it found one. Free molecules and solids were relaxed in rev-vdW-DF2 too, in cells and meshes of their own, and each method has one cutoff for them and the slab. Atoms count as bonded within 1.22 times the sum of their covalent radii plus 0.1 Å, and hollows of different stacking aren't told apart. Wavenumbers are with the slab held still, so by the reduced mass the stretch of a bond to one of its atoms is too low, by up to about half where that atom is much the lighter.", "search": "The learned potential PET-MAD relaxed 112 starts, which were made by docking it at random sites. It then tried 96 changes to the lowest. Another learned potential relaxed 144 more starts. DFT relaxed 5 of the proposed structures.", "known_errors": ["Against 9 binding energies of H, O and small molecules on Ru, Rh and Ir, derived from measurements, the mean absolute error was 0.33 eV (29% of the mean size) in rev-vdW-DF2, 0.49 (43%) in r²SCAN+rVV10, 0.33 (29%) in optB88-vdW and 0.29 (25%) in RPBE. In rev-vdW-DF2, all of them were too strong. RPBE's error is mostly that of NH₃ and two alkanes, which it binds too weakly or not at all. In rev-vdW-DF2, 7 differences between them of over 0.2 eV (0.61 on average) were 25% off, and 100% had the right sign. So rev-vdW-DF2 missed our pass mark (0.2 eV and 25%, with differences under 50% off and 85% right in sign). Trends between faces are barely tested. No measured case had a halogen, a precursor or a large ligand, or was on Mo or a compound.", "In all 26 whole reactions that were checked against tabulated enthalpies (of metal halides, carbonyls and RuO₄), all four methods put the way from the gaseous precursor to the film too far uphill, by a mean 1.6 to 1.9 eV a molecule (47% to 57% of the mean size). Their spread doesn't show this error, and how it's shared among the steps is unknown.", "A random 75 early fragments were searched again, about three times as hard and from another seed. In rev-vdW-DF2 that found a state over 0.1 eV lower (3% of a mean formation energy) in 6 of them, by at most 0.8 eV. The larger ones among them had had about 50 to 65 starts on PET-MAD, where later ones have 112."], "formation_energy_eV": {"reaction": "Al(solid) + 4 CH4(g) + HF(g) → Al(CH3CH(CH2)CH3)F* + 4 H2(g)", "rev-vdW-DF2": -0.67, "r²SCAN+rVV10": -0.53, "optB88-vdW": -0.93, "RPBE": 0.77, "range": "1.70 eV, 234% of their mean size (0.40 eV without RPBE)", "signs": "differ, but only by RPBE's"}, "in_rev-vdW-DF2": {"bonded": "Al to 2 Al and 2 Rh; F to 1 Al", "bonds_to_the_slab_Å": {"Al1–Rh(s)": [2.54, 2.56], "Al1–Al(s)": [2.73, 3.02], "F15–Al(s)": [1.94]}, "own_bonds_Å": {"Al1–C2": 1.97, "C2–C5": 1.54, "C5–C7": 1.53, "C5–C11": 1.53, "Al1–F15": 1.82}, "bader_charge_e": 0.35, "bader_charges_e": {"Al1": 2.03, "C2": -0.69, "C5": 0.08, "C7": 0.03, "C11": 0.02, "F15": -0.96}, "work_function_eV": {"clean": 5.05, "with_it": 4.85}, "d_band_centre_of_the_bonded_atoms_when_clean_eV": -1.61, "largest_move_of_a_slab_atom_Å": 0.23, "wavenumbers_cm-1": "34 43 69 83 95 123 145 198 209 242 269 281 349 371 425 504 606 658 802 892 933 939 991 1038 1130 1158 1173 1289 1306 1345 1363 1385 1430 1434 1446 1451 2751 2901 2914 2927 2950 2971 2990 2995 2999", "poses_and_their_eV_above_it_on_the_structures_mesh": [["Al to 2 Al and 2 Rh; F to 1 Al", 0.0], ["Al to 2 Al and 2 Rh; F to 1 Al", 0.03]], "structure_Å": "Al1 0.00 0.00 1.94; C2 0.69 -0.68 3.65; H3 0.06 -1.56 3.88; H4 0.53 0.03 4.47; C5 2.18 -1.09 3.57; H6 2.39 -1.53 2.57; C7 2.53 -2.19 4.58; H8 1.92 -3.09 4.41; H9 2.35 -1.84 5.61; H10 3.59 -2.48 4.50; C11 3.09 0.12 3.74; H12 4.15 -0.14 3.58; H13 2.99 0.54 4.75; H14 2.83 0.92 3.03; F15 -1.50 1.03 2.12; Al(s) 1.84 -1.32 -0.05; Al(s) -1.73 1.20 0.21; Rh(s) 0.93 1.11 -0.14; Rh(s) -0.76 -1.28 -0.14"}, "run_times": ["a search for a fragment's poses with the learned potential PET-MAD (79 atoms): 567 s on 16 vCPUs (AMD EPYC).", "relaxations with a learned potential, and not DFT (79 atoms): 35 s on one shared H100.", "rev-vdW-DF2 relaxation of a slab, 6 runs (64 to 79 atoms): 21 to 436 s each on 16 vCPUs (AMD EPYC, Intel Xeon).", "rev-vdW-DF2 single point on a slab, with a search for lower electronic states, 3 runs (64 to 79 atoms): 12 to 249 s each on 16 vCPUs (AMD EPYC, Intel Xeon).", "r²SCAN+rVV10 single point on a slab, with a search for lower electronic states, 2 runs (64 to 79 atoms): 72 to 221 s each on 16 vCPUs (AMD EPYC, Intel Xeon).", "optB88-vdW single point on a slab, with a search for lower electronic states, 2 runs (64 to 79 atoms): 21 to 37 s each on 16 vCPUs (AMD EPYC).", "RPBE single point on a slab, with a search for lower electronic states, 2 runs (64 to 79 atoms): 18 to 25 s each on 16 vCPUs (AMD EPYC).", "rev-vdW-DF2 force constants of an adsorbate by finite differences in the DFT code, 3 runs (79 atoms): 317 to 923 s each on 16 vCPUs (AMD EPYC, Intel Xeon)."]}